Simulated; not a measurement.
{"formula": "Ni2Cu3Au4", "space_group": "C2/m", "property": "Mössbauer parameters", "of": {"nucleus": "197Au"}, "method": {"name": "r²SCAN", "program": "dft", "known_error": "Those of linear gold(I) were 11 to 38% too small, and those of square-planar gold(III) up to 1.9 mm/s off, most of all where the measured one is near zero."}, "notes": ["Spin–orbit coupling is left out, which can move the gradients at and beside Au. In our tests it moved some heavy elements' by next to nothing, and Bi's in Bi₂Se₃ by over half."], "values": {"sites": {"Au1": {"isomer_shift_mm_per_s": null, "quadrupole_splitting_mm_per_s": -0.22, "Vzz_1e21_V_per_m2": -2.0, "asymmetry": 0.59, "Vzz_axis": "at 41° to its shortest bond (to Cu)"}, "Au2": {"isomer_shift_mm_per_s": null, "quadrupole_splitting_mm_per_s": 0.57, "Vzz_1e21_V_per_m2": 5.36, "asymmetry": 0.07, "Vzz_axis": "at 48° to its shortest bond (to Cu)"}}}, "structure": {"cell": {"a": 8.165, "b": 3.945, "c": 8.011, "beta": 103.32}, "sites": [["Ni", "4i", 0.3231, 0, 0.7691], ["Cu", "2a", 0, 0, 0], ["Cu", "4i", 0.3361, 0, 0.452], ["Au", "4i", 0.0128, 0, 0.3322], ["Au", "4i", 0.3362, 0, 0.1127]], "relaxed_in": "r²SCAN", "starting_structure": "a calculated one from the Alexandria database"}, "ground_state": {"method": "r²SCAN", "program": "dft", "energy_above_hull_meV_per_atom": 75, "magnetic_order": "none"}, "notes_on_the_results": {"notes": ["The parameters are for atoms at rest. Velocities are for the γ ray of 77.3 keV. The splitting has the sign of eQVzz, for the ground level's tabulated quadrupole moment Q of +547 mb (Stone, IAEA, INDC(NDS)-0833, 2021). A site's number counts its element's sites in the structure's order.", "At Au1 the isomer shift comes out as +1.96 mm/s.", "At Au2 the isomer shift comes out as +1.63 mm/s.", "By Löwdin's projections in the DFT code, Au1's d orbitals hold 9.73 electrons, and dxy + dx²−y² − (dxz + dyz)/2 − dz² is 0.00, with z along the axis of Vzz; Au2's d orbitals hold 9.74 electrons, and dxy + dx²−y² − (dxz + dyz)/2 − dz² is −0.01, with z along the axis of Vzz. These counts move charge from anions to cations, so they compare only between sites with like neighbours, and to about 0.03 electron. A positive imbalance makes Vzz more positive, but uneven p orbitals, which aren't counted, often outweigh it.", "The isomer shift is against a source in Pt, from the density at the nucleus by a straight line that is fitted to the measured shifts of 12 sites. It misses those by nearly a fifth of their range, so the shift isn't given as a value."]}, "run_times": {"this_property": ["r²SCAN single point with electric field gradients (9 atoms, 3,456 k-points): 2.0 min on 16 vCPUs (Intel Xeon).", "r²SCAN single point with electric field gradients on a coarser k-mesh as a check (9 atoms, 1,536 k-points): 3.7 min on 4 vCPUs (Intel Xeon).", "r²SCAN single point (9 atoms, 768 k-points): 26 s on 16 vCPUs (AMD EPYC).", "Together these used 54 vCPU-minutes."]}}